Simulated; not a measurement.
{"formula": "InSiTe3", "space_group": "C2/m", "property": "electric field gradients and quadrupole couplings", "method": {"name": "r²SCAN+rVV10", "program": "dft", "known_error": "In our tests on 74 crystals, 83 quadrupole couplings of various elements lay typically 10% from the measured ones, and within 25% four times in five, though small ones can be far off."}, "notes": ["The gradients are for atoms at rest. Vzz is the tensor's principal value of largest size. A coupling is the size of eQVzz/h, for the isotope's tabulated quadrupole moment Q (Stone, IAEA, INDC(NDS)-0833, 2021). A site's number counts its element's sites in the structure's order.", "Spin–orbit coupling is left out, which can move the gradients at and beside In and Te. In our tests it moved some heavy elements' by next to nothing, and Bi's in Bi₂Se₃ by over half.", "The remaining notes are on the crystal's structure and ground state.", "Without spin–orbit coupling, a narrow gap in r²SCAN+rVV10 of a compound of Sb, Te, Hg or Tl can be too wide as well as too narrow.", "With spin–orbit coupling a gap in r²SCAN+rVV10 is usually too narrow, so it needn't be nearer the real one than the gap without."], "structure": {"cell": {"a": 7.067, "b": 12.245, "c": 7.675, "beta": 107.58}, "sites": [["In", "4g", 0, 0.1669, 0], ["Si", "4i", 0.4477, 0, 0.8418], ["Te", "4i", 0.2461, 0, 0.2591], ["Te", "8j", 0.2449, 0.1696, 0.7413]], "relaxed_in": "r²SCAN+rVV10", "starting_structure": "a calculated one from the Alexandria database"}, "values": {"sites": {"In": {"Vzz_1e21_V_per_m2": -1.18, "asymmetry": 0.19, "Vzz_axis": "at 43° to its shortest bond (to Te)", "isotope": "115In", "quadrupole_coupling_size_MHz": 22.1, "highest_NQR_line_MHz": 3.67}, "Si": {"Vzz_1e21_V_per_m2": -2.64, "asymmetry": 0.0}, "Te1": {"Vzz_1e21_V_per_m2": 32.1, "asymmetry": 0.05}, "Te2": {"Vzz_1e21_V_per_m2": 31.8, "asymmetry": 0.09}}}, "ground_state": {"method": "r²SCAN+rVV10", "program": "dft", "energy_above_hull_meV_per_atom": 0, "magnetic_order": "none"}, "notes_on_the_results": {"notes": ["By Löwdin's projections, In's p orbital along the axis of Vzz holds 0.61 electrons, and the two across it 0.59 each on average. These counts move charge from anions to cations, so they compare only between sites with like neighbours, and to about 0.03 electron. In our tests an imbalance of under 0.2 electron followed the gradient poorly."]}, "run_times": {"this_property": ["r²SCAN+rVV10 single point with electric field gradients (10 atoms, 135 k-points): 9 s on 16 vCPUs (AMD EPYC).", "r²SCAN+rVV10 single point (10 atoms, 135 k-points): 11 s on 16 vCPUs (AMD EPYC).", "Together these used 5.3 vCPU-minutes."]}}